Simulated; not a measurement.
{"material": "amorphous SiO₂/largely crystalline HfO₂ with an oxide layer of 50% Lu and 50% Nb, at 3.6×10¹⁴ cations/cm²", "family": "thinner and thicker dipole layers between amorphous silica and largely crystalline hafnia", "design": {"dopant": "Lu", "codopant": "Nb", "share": 50, "cations": 4}, "added_cations_1e14_per_cm2": {"Lu": 1.81, "Nb": 1.81}, "method": "Learned potentials made this structure. NEP89 quenched the two films, and PET-MAD relaxed them, and then, with every mass set to 25 u, melted the middle of the stack at 5000 K, held it at 3200 K for 4.5 ps, cooled it to 1400 K in 9 ps and then to 100 K, and relaxed it. r²SCAN at 500 eV (PAW, Γ point, dipole correction) then relaxed it for up to 12 steps, towards 0.12 eV/Å. Atoms tagged 0 stayed where the potentials put them, and those tagged 2 moved as one body. The undoped stacks' and crystalline oxides' values were calculated beforehand in the DFT code, with the same PAW files. A threshold shift is the vacuum step of a blank, which is the same stack with a layer of HfO₂, less this stack's. The blank's layer has as many cations as this one. What HSE06 adds to the blank is taken from a blank with eight. No cell was tested for whether bonds still join the silica to the hafnia.", "check_against_measurements": "At this dose the method failed its check. With La, Al and Y, mean shifts from the blank were 0.165 V off, where predicting no shift gives 0.166, though the three came out in the measured order. From the stack with no layer, which wasn't the check's zero, they were 0.05 V off. The measured values were interpolated or scaled from other doses, and the other elements and quantities are unchecked at this one. No measured shift was compared for Lu. No measured shift was compared for Nb.", "limits": "There is no silicon channel, gate metal or fixed charge, and the layer was put at the interface by hand. The potentials have no explicit long-range electrostatics. PET-MAD's energies favour large dipoles more than r²SCAN's do, so it probably exaggerates differences between layers. The slab's free faces can set its gap. The melt's height is fixed by an assumed volume for each oxide, which the added thickness mostly repeats.", "note": "This is one small glass. Its step scatters from glass to glass by 0.6 to 1.2 V, depending on the layer, so only the mean of many is a prediction. A state's shares are as the DFT code divides it among the atoms, and another division would give other shares.", "zero_of_the_shifts": "The blank only adds HfO₂ to HfO₂, which should shift nothing, yet its vacuum step lies 0.21 ± 0.05 V from that of the stack with no layer, for an unknown cause. So the zero of these shifts is unsure by about that much, and those from the blank were mostly more negative than the measured ones. This layer's mean shift is negative from the blank and positive from the stack with no layer, so the calculation doesn't show which way it moves a threshold.", "threshold_shift_of_all_cells_V": {"mean": -0.045, "standard_error": 0.076, "cells": 127, "mean_from_the_stack_with_no_layer": 0.175}, "r2SCAN": {"vacuum_step_hafnia_less_silica_eV": -1.397, "slab_gap_eV": 3.335, "highest_filled_state_shares": {"O": 0.95, "Si": 0.0, "Hf": 0.05, "Lu": 0.01, "Nb": 0.0}, "lowest_empty_state_shares": {"O": 0.33, "Si": 0.01, "Hf": 0.04, "Lu": 0.01, "Nb": 0.62}, "threshold_shift_V": -0.017, "largest_force_left_eV_per_angstrom": 0.112, "dopants": {"Lu": {"effective_coordination_number": 4.84, "oxygen_bond_angstrom": 2.188, "share_of_its_oxygens_on_Si": 0.18, "share_of_its_oxygens_on_Hf": 0.73}, "Nb": {"effective_coordination_number": 4.25, "oxygen_bond_angstrom": 1.906, "share_of_its_oxygens_on_Si": 0.33, "share_of_its_oxygens_on_Hf": 0.56}}, "Si_O_Si_bridges": 45, "oxygens_on_one_Si": 6, "O_O_bonds": 0}, "structure_from_the_learned_potentials": {"cell_angstrom": [10.5, 10.5, 28.0], "elements": "O O O O O Si Si Si Si O Si Si O O O O O O O O Si Si O O Si Si O O O O Si O O Si Si O O Si O O Si Si Si Si O Si O O O O O O Si Si O O O Si O O O O O Si O O O O O Si O O Hf O Hf Hf Hf Hf O O O O O O O O O O O Hf O O O O O O O O O O O O O O Hf Hf Hf O O O O O Hf Hf Hf O O O O O Hf Hf Hf Hf Hf Hf O Hf O Hf Hf O O O O O Hf Hf O O Hf O O O O O O O O O Lu Lu Nb O O Nb", "tags": "011010011110010011100101011000111100001111111011100001110000000000111001221111211121211221222121121212211212212121211212122122221122111121222112111111111111", "positions_angstrom": [[1.5, 6.109, 8.57], [0.186, 0.941, 11.671], [9.999, 7.746, 12.649], [9.453, 1.032, 5.243], [0.267, 5.521, 11.563], [4.208, 8.184, 6.248], [9.647, 2.476, 6.038], [8.494, 8.288, 12.152], [0.6, 7.131, 11.61], [3.764, 9.28, 10.598], [7.183, 4.218, 9.59], [3.072, 6.487, 8.437], [7.533, 4.379, 7.939], [9.736, 10.449, 15.363], [8.498, 3.562, 5.624], [2.8, 2.696, 7.562], [2.162, 1.424, 9.836], [0.368, 3.24, 10.335], [7.683, 7.191, 11.287], [9.347, 2.106, 7.601], [7.524, 4.675, 6.353], [9.966, 4.556, 10.506], [7.769, 8.031, 7.682], [2.109, 2.548, 12.208], [6.704, 9.218, 7.712], [0.084, 6.722, 8.848], [6.515, 5.369, 12.779], [3.265, 4.152, 5.478], [8.193, 6.123, 5.968], [9.105, 8.671, 5.442], [1.209, 2.031, 10.992], [5.671, 2.204, 12.708], [9.156, 0.925, 9.672], [6.518, 1.807, 11.36], [9.963, 10.041, 5.754], [0.976, 9.902, 5.235], [5.645, 8.907, 6.527], [2.952, 1.328, 8.427], [5.823, 0.42, 10.919], [0.422, 2.243, 14.292], [6.317, 6.323, 11.493], [3.616, 7.727, 11.118], [9.184, 0.571, 11.209], [1.944, 2.703, 13.817], [9.712, 5.427, 9.17], [2.338, 2.895, 6.006], [8.045, 1.498, 11.915], [3.583, 6.663, 9.922], [6.237, 5.449, 10.101], [3.351, 7.867, 7.601], [0.69, 3.065, 5.873], [9.98, 10.101, 7.377], [4.397, 5.188, 6.116], [4.926, 10.153, 9.83], [5.872, 9.08, 9.091], [2.236, 4.168, 14.344], [5.934, 4.643, 5.913], [2.359, 10.478, 5.85], [3.961, 5.355, 7.684], [3.424, 9.337, 5.428], [2.252, 0.192, 7.482], [2.692, 1.472, 5.255], [4.458, 0.77, 8.69], [8.807, 7.499, 6.575], [10.143, 7.243, 7.438], [4.354, 6.725, 5.501], [0.21, 7.718, 10.119], [8.424, 4.113, 10.683], [6.441, 2.812, 10.069], [9.003, 0.622, 8.158], [7.481, 0.161, 7.728], [2.169, 7.534, 11.912], [3.999, 5.071, 22.336], [5.149, 3.32, 22.761], [8.273, 8.533, 18.657], [5.604, 3.485, 17.589], [6.819, 5.091, 14.674], [8.128, 1.61, 18.622], [10.399, 3.33, 22.765], [4.638, 5.252, 17.775], [5.006, 7.268, 11.833], [9.3, 10.43, 18.392], [2.707, 3.328, 22.712], [7.628, 8.797, 13.362], [5.47, 5.072, 20.947], [9.655, 5.155, 17.167], [9.336, 3.302, 18.92], [5.469, 8.573, 20.945], [10.396, 10.329, 22.76], [2.831, 8.672, 18.623], [7.954, 10.328, 22.71], [7.996, 8.577, 20.753], [5.47, 1.575, 20.942], [1.469, 3.203, 19.094], [2.704, 10.325, 22.708], [1.502, 10.266, 19.026], [1.611, 8.573, 16.972], [2.748, 1.58, 20.752], [4.515, 8.23, 17.572], [2.747, 8.579, 20.748], [3.314, 1.831, 14.34], [5.146, 10.324, 22.757], [5.144, 6.822, 22.76], [7.451, 6.781, 15.449], [5.831, 6.744, 17.003], [1.335, 10.33, 21.234], [2.598, 1.59, 18.596], [7.998, 5.076, 20.755], [10.395, 6.826, 22.761], [1.205, 1.533, 17.086], [7.952, 6.83, 22.711], [6.982, 8.777, 17.017], [6.588, 3.324, 21.235], [5.563, 10.198, 17.439], [1.338, 3.33, 21.237], [3.75, 2.719, 17.4], [6.904, 6.842, 18.907], [7.999, 1.579, 20.754], [9.156, 2.236, 16.715], [7.956, 3.327, 22.712], [0.432, 6.758, 17.56], [3.997, 8.573, 22.333], [9.247, 8.577, 22.338], [8.284, 5.114, 18.658], [6.584, 6.824, 21.236], [9.25, 5.076, 22.339], [2.703, 6.829, 22.704], [4.002, 1.574, 22.336], [1.673, 7.039, 19.081], [0.304, 3.466, 17.483], [6.586, 10.325, 21.235], [0.219, 8.579, 20.948], [6.874, 10.246, 19.129], [6.82, 3.38, 19.166], [4.992, 5.961, 15.318], [1.559, 5.114, 16.979], [9.251, 1.579, 22.34], [0.281, 10.166, 17.021], [0.22, 1.582, 20.949], [2.748, 5.074, 20.75], [1.333, 6.828, 21.232], [9.602, 8.288, 16.972], [3.976, 0.034, 18.572], [0.218, 5.078, 20.946], [9.452, 6.839, 19.022], [8.34, 3.676, 14.474], [8.841, 9.527, 11.198], [7.041, 4.838, 17.001], [7.335, 1.151, 14.647], [6.506, 1.56, 17.386], [8.243, 8.821, 15.268], [3.357, 4.697, 15.98], [5.216, 1.684, 14.491], [5.072, 0.12, 15.518], [5.482, 3.355, 15.396], [8.997, 1.981, 14.845]]}, "structure_after_r2SCAN": {"cell_angstrom": [10.5, 10.5, 28.0], "elements": "O O O O O Si Si Si Si O Si Si O O O O O O O O Si Si O O Si Si O O O O Si O O Si Si O O Si O O Si Si Si Si O Si O O O O O O Si Si O O O Si O O O O O Si O O O O O Si O O Hf O Hf Hf Hf Hf O O O O O O O O O O O Hf O O O O O O O O O O O O O O Hf Hf Hf O O O O O Hf Hf Hf O O O O O Hf Hf Hf Hf Hf Hf O Hf O Hf Hf O O O O O Hf Hf O O Hf O O O O O O O O O Lu Lu Nb O O Nb", "tags": "011010011110010011100101011000111100001111111011100001110000000000111001221111211121211221222121121212211212212121211212122122221122111121222112111111111111", "positions_angstrom": [[1.5, 6.109, 8.57], [0.214, 1.29, 11.674], [10.21, 7.683, 12.718], [9.453, 1.032, 5.243], [0.381, 5.522, 11.532], [4.208, 8.184, 6.248], [9.647, 2.476, 6.038], [8.752, 8.351, 12.327], [0.753, 7.122, 11.616], [3.799, 9.297, 10.592], [7.28, 4.254, 9.618], [3.072, 6.487, 8.437], [7.533, 4.379, 7.939], [9.906, 10.916, 15.562], [8.498, 3.562, 5.624], [2.8, 2.696, 7.562], [2.258, 1.48, 9.891], [0.566, 3.396, 10.122], [7.854, 7.418, 11.344], [9.347, 2.106, 7.601], [7.524, 4.675, 6.353], [10.064, 4.608, 10.447], [7.769, 8.031, 7.682], [2.142, 2.86, 12.218], [6.704, 9.218, 7.712], [0.117, 6.806, 8.866], [6.733, 5.686, 12.954], [3.265, 4.152, 5.478], [8.193, 6.123, 5.968], [9.105, 8.671, 5.442], [1.322, 2.25, 10.969], [5.758, 2.338, 12.775], [9.159, 0.79, 9.689], [6.523, 1.882, 11.388], [9.963, 10.041, 5.754], [0.976, 9.902, 5.235], [5.645, 8.907, 6.527], [2.952, 1.328, 8.427], [5.784, 0.513, 10.954], [0.494, 2.624, 14.349], [6.528, 6.49, 11.564], [3.726, 7.736, 11.096], [9.273, 0.709, 11.262], [2.014, 3.04, 13.839], [9.658, 5.589, 9.235], [2.338, 2.895, 6.006], [8.043, 1.556, 11.889], [3.644, 6.669, 9.904], [6.48, 5.545, 10.218], [3.351, 7.867, 7.601], [0.69, 3.065, 5.873], [9.98, 10.101, 7.377], [4.397, 5.188, 6.116], [4.949, 10.193, 9.845], [5.913, 9.122, 9.12], [2.39, 4.47, 14.418], [5.934, 4.643, 5.913], [2.359, 10.478, 5.85], [3.961, 5.355, 7.684], [3.424, 9.337, 5.428], [2.252, 0.192, 7.482], [2.692, 1.472, 5.255], [4.458, 0.77, 8.69], [8.807, 7.499, 6.575], [10.143, 7.243, 7.438], [4.354, 6.725, 5.501], [0.347, 7.774, 10.147], [8.574, 4.01, 10.634], [6.443, 2.909, 10.115], [9.003, 0.622, 8.158], [7.481, 0.161, 7.728], [2.317, 7.5, 11.934], [4.055, 5.589, 22.559], [5.205, 3.838, 22.984], [8.304, 9.034, 18.86], [5.668, 3.937, 17.74], [6.899, 5.574, 14.9], [8.185, 2.111, 18.844], [10.455, 3.848, 22.988], [4.684, 5.7, 17.922], [5.145, 7.355, 11.784], [9.342, 10.921, 18.65], [2.763, 3.845, 22.934], [7.922, 8.76, 13.595], [5.526, 5.589, 21.17], [9.688, 5.651, 17.417], [9.368, 3.802, 19.143], [5.525, 9.091, 21.167], [10.452, 10.846, 22.982], [2.87, 9.176, 18.847], [8.01, 10.845, 22.933], [8.052, 9.095, 20.976], [5.526, 2.092, 21.165], [1.521, 3.724, 19.306], [2.76, 10.842, 22.93], [1.548, 10.785, 19.255], [1.652, 9.086, 17.21], [2.804, 2.097, 20.975], [4.544, 8.728, 17.786], [2.803, 9.096, 20.97], [3.367, 2.125, 14.364], [5.202, 10.841, 22.98], [5.2, 7.339, 22.982], [7.421, 7.295, 15.741], [5.853, 7.229, 17.192], [1.391, 10.847, 21.457], [2.644, 2.104, 18.813], [8.054, 5.593, 20.978], [10.451, 7.344, 22.984], [1.274, 2.038, 17.306], [8.009, 7.348, 22.933], [7.003, 9.293, 17.252], [6.644, 3.841, 21.458], [5.608, 10.702, 17.676], [1.394, 3.848, 21.459], [3.795, 3.197, 17.575], [6.932, 7.324, 19.091], [8.055, 2.097, 20.977], [9.253, 2.662, 16.939], [8.012, 3.845, 22.934], [0.457, 7.272, 17.766], [4.053, 9.09, 22.556], [9.303, 9.094, 22.561], [8.3, 5.613, 18.87], [6.64, 7.341, 21.458], [9.306, 5.594, 22.562], [2.759, 7.346, 22.926], [4.058, 2.091, 22.558], [1.7, 7.543, 19.291], [0.338, 3.962, 17.716], [6.642, 10.842, 21.458], [0.275, 9.096, 21.171], [6.899, 10.758, 19.354], [6.831, 3.877, 19.368], [5.047, 6.359, 15.483], [1.573, 5.611, 17.1], [9.307, 2.096, 22.562], [0.334, 10.665, 17.278], [0.276, 2.1, 21.171], [2.804, 5.591, 20.973], [1.389, 7.345, 21.454], [9.613, 8.818, 17.174], [4.006, 0.539, 18.779], [0.275, 5.595, 21.169], [9.482, 7.351, 19.228], [8.359, 4.034, 14.745], [9.194, 9.671, 11.554], [7.096, 5.271, 17.172], [7.574, 1.343, 14.799], [6.596, 2.035, 17.575], [8.221, 9.498, 15.442], [3.375, 5.122, 16.127], [5.237, 2.064, 14.585], [5.193, 0.582, 15.704], [5.546, 3.707, 15.498], [9.12, 2.377, 15.046]]}, "run_times": ["melt and quench of 2 cells with the learned potential PET-MAD, 64 runs (156 atoms): 2,317 to 8,830 s each on 4 vCPUs (AMD EPYC, Intel Xeon).", "r²SCAN relaxation, 128 runs (156 atoms): 82 to 700 s each on 16 vCPUs (AMD EPYC, Intel Xeon).", "HSE06 single point, 4 runs (156 atoms): 394 to 645 s each on 16 vCPUs (AMD EPYC, Intel Xeon)."]}